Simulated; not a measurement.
{"formula": "Tl2AgVCl6", "space_group": "C2/m", "property": "effective masses", "method": {"name": "r²SCAN+U+rVV10 without spin–orbit coupling or phonons, as the bare bands' conductivity masses, averaged over each edge's carriers at 300 K", "program": "The DFT code and BoltzTraP2 26.3.1"}, "notes": ["A carrier's mass is the harmonic mean over directions.", "The distance to the next band is the least at one k-point, among the states within 0.1 eV of the edge.", "The moments are held in their order, which a real crystal may have lost at 300 K. Another order, even of nearly the same energy, can halve or double a heavy mass.", "Values are capped at 50 mₑ. A heavier mass is only rough, and the interpolation's noise can make it far too light.", "These masses can depend strongly on the U, and with the same U two codes differed by a quarter in one of our tests. Real carriers in such a crystal may hop as small polarons, which are left out.", "The remaining notes are on the crystal's structure and ground state.", "In our tests on five chlorides and bromides, the gap in r²SCAN with a U was up to 1.5 eV too narrow.", "r²SCAN+U+rVV10 can choose the wrong magnetic order, or give one to a crystal that really has none.", "With a U, an order of the d orbitals can distort a crystal far more than it really does."], "caution": "Some of these results are doubtful; see the notes after them.", "structure": {"cell": {"a": 11.955, "b": 6.867, "c": 6.44, "beta": 91.46}, "sites": [["Tl", "4i", 0.3348, 0, 0.6846], ["Ag", "2a", 0, 0, 0], ["V", "2c", 0, 0, 0.5], ["Cl", "4i", 0.1638, 0, 0.2903], ["Cl", "8j", 0.0833, 0.2476, 0.7149]], "relaxed_in": "r²SCAN+U+rVV10 (U = 1 eV on V)", "starting_structure": "a calculated one, made by putting other elements into a structure from the Materials Project or the Crystallography Open Database and relaxing it with the learned potential PET-OMat"}, "values": {"electron_mass_mₑ": 9.8, "electron_masses_by_direction_mₑ": {"along b": 3.7, "at 12° from [101]": 38, "at 22° from [10−1]": "over 50"}, "electron_density_of_states_mass_mₑ": 7.6, "effective_density_of_conduction_states_at_300_K_per_cm3": 5.2e+20, "distance_to_the_next_conduction_band_of_its_spin_eV": 1.23, "hole_mass_mₑ": 11, "hole_masses_by_direction_mₑ": {"along b": 7.9, "at 11° from c": 11, "at 11° from the normal to the bc plane": 19}, "hole_density_of_states_mass_mₑ": 10, "effective_density_of_valence_states_at_300_K_per_cm3": 8.5e+20, "distance_to_the_next_valence_band_of_its_spin_eV": 0.0}, "ground_state": {"method": "r²SCAN+U+rVV10", "program": "dft", "energy_above_hull_meV_per_atom": 20, "magnetic_order": "antiferromagnetic"}, "notes_on_the_results": {"notes": ["Electrons: 3.73 mₑ along b, 38.4 at 12° from [101] and 95 at 22° from [10−1], with a harmonic mean of 9.85. Their density-of-states mass, with all bands and valleys, is 7.57 mₑ. At the edge's own wavevector, the next band of its spin lies 1.23 eV higher. Among the states within 0.1 eV of the edge, that vertical distance is no smaller.", "The gap of these bands, 1.29 eV, is well under HSE06's, 2.62, but HSE06 can overstate the gaps of such compounds, so either may be the nearer.", "The magnetic cell is twice as large as the crystal's primitive cell. That folds the bands, so the next band can be the same one, brought from another wavevector.", "The remaining notes are on the crystal's structure and ground state.", "The crystal's relaxation began in space group P-3m1 with 10 atoms in the primitive cell, and didn't keep that symmetry."], "on_the_method": {"known_error": "We have no test on magnets or on bands as narrow as its electrons' and holes', whose masses depend strongly on the functional and the U, and whose real carriers often hop as small polarons."}}, "run_times": {"this_property": ["r²SCAN+U+rVV10 single point with band energies, 6 runs (20 atoms, 96 k-points, spin-polarised): from 27 s (bands at 1 k-point) to 1.7 min (bands at 320 k-points) on 16 vCPUs, summing to 6.7 min.", "BoltzTraP2, band interpolation and Boltzmann transport (20 atoms, 14 bands, 248 irreducible k-points): 10 s on 4 vCPUs (Intel Xeon).", "Together these used 1.8 vCPU-hours."]}}